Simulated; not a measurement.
{"formula": "NpB12H12", "space_group": "P1", "property": "magnetic ground state among collinear orders", "method": {"name": "r²SCAN", "program": "dft", "known_error": "On compounds of Ce, Yb and the actinides in our tests, it told rightly whether a magnet has a net moment or is an antiferromagnet in 29 of 41, and gave moments to 30 of 43 that have no magnetic order."}, "notes": ["The moments are spins alone, and a site's is that within a sphere whose radius is about 0.4 of its atom's shortest bond.", "A label such as Np1 counts that element's sites, in the structure's order.", "The values with spin–orbit coupling rest on a further run, with no atom moved and the spins started along c. All the others leave it out. A small change in an actinide's spin doesn't show that the coupling matters little.", "A partly filled 5f shell has several states in r²SCAN, and a calculation can end in one that is up to 0.1 eV per atom above the lowest, with another gap and another ranking of the magnetic orders. An order of the 5f electrons can distort a crystal far more here than it really does: in our tests it strained a cubic one by 3.5%.", "The moments on neptunium are the spins alone, without the orbital moment, which opposes the spin and is usually as large or larger. The real moments on neptunium, and their order, may be quite different, or they may vanish.", "r²SCAN puts the filled 5f levels of neptunium too high and the empty ones too low, so the real gap may be much wider than r²SCAN's."], "caution": "Some of these results are doubtful; see the notes after them.", "values": {"magnetic_order": "ferromagnetic", "kind_of_order_is_decided_in_this_method": false, "net_moment_μB_per_formula_unit": 5.0, "magnetisation_T": 0.25, "site_moments_μB": {"Np1": 3.91, "Np3": 3.91, "Np4": 3.93, "Np2": 3.98}, "with_spin_orbit": {"sizes_of_spin_moments_μB": {"Np": 3.77}, "net_spin_moment_μB_per_formula_unit": 4.89}, "without_it_on_the_same_k_points": {"sizes_of_spin_moments_μB": {"Np": 3.94}, "net_spin_moment_μB_per_formula_unit": 5.0}, "list_of_orders_from_another_structure_or_filling": [{"order": "spins opposed in 7/12 of the Np–Np pairs at 6.91 Å", "energy_meV_per_magnetic_atom": -5.7}, {"order": "spins opposed in 2/3 of the Np–Np pairs at 6.91 Å", "energy_meV_per_magnetic_atom": -5.6}, {"order": "spins opposed in half of the Np–Np pairs at 6.91 Å", "energy_meV_per_magnetic_atom": -5.4}, {"order": "parallel spins", "energy_meV_per_magnetic_atom": 0}]}, "structure": {"cell": {"a": 6.836, "b": 12.146, "c": 13.164, "alpha": 62.69, "beta": 75.09, "gamma": 88.75}, "sites": [["Np", "1a", 0, 0, 0], ["Np", "1a", 0.2445, 0.5657, 0.5], ["Np", "1a", 0.4994, 0.5003, 0.9993], ["Np", "1a", 0.7457, 0.0843, 0.5007], ["B", "1a", 0.0062, 0.1718, 0.2546], ["B", "1a", 0.014, 0.1796, 0.7499], ["B", "1a", 0.0182, 0.293, 0.6032], ["B", "1a", 0.0323, 0.2291, 0.0163], ["B", "1a", 0.0762, 0.0375, 0.7485], ["B", "1a", 0.0798, 0.2193, 0.5123], ["B", "1a", 0.0827, 0.3344, 0.163], ["B", "1a", 0.097, 0.3696, 0.0161], ["B", "1a", 0.1145, 0.0622, 0.6003], ["B", "1a", 0.1764, 0.2269, 0.1104], ["B", "1a", 0.1795, 0.7795, 0.1558], ["B", "1a", 0.2288, 0.293, 0.6583], ["B", "1a", 0.2594, 0.6386, 0.2485], ["B", "1a", 0.2644, 0.1367, 0.7476], ["B", "1a", 0.2705, 0.3164, 0.5116], ["B", "1a", 0.2733, 0.6737, 0.1], ["B", "1a", 0.3257, 0.7786, 0.2498], ["B", "1a", 0.3267, 0.0631, 0.6556], ["B", "1a", 0.3285, 0.1741, 0.5097], ["B", "1a", 0.3445, 0.8361, 0.0106], ["B", "1a", 0.3758, 0.9015, 0.1016], ["B", "1a", 0.4182, 0.6234, 0.6617], ["B", "1a", 0.4225, 0.2202, 0.5993], ["B", "1a", 0.4751, 0.6083, 0.1609], ["B", "1a", 0.4902, 0.785, 0.6081], ["B", "1a", 0.4923, 0.6741, 0.7538], ["B", "1a", 0.5087, 0.6721, 0.2523], ["B", "1a", 0.5297, 0.731, 0.0141], ["B", "1a", 0.5739, 0.7146, 0.5154], ["B", "1a", 0.5763, 0.5354, 0.7508], ["B", "1a", 0.5816, 0.8349, 0.162], ["B", "1a", 0.593, 0.8715, 0.0148], ["B", "1a", 0.6247, 0.5607, 0.602], ["B", "1a", 0.6765, 0.7293, 0.107], ["B", "1a", 0.6816, 0.281, 0.1541], ["B", "1a", 0.6952, 0.7955, 0.6641], ["B", "1a", 0.7469, 0.82, 0.5174], ["B", "1a", 0.748, 0.6425, 0.7517], ["B", "1a", 0.7572, 0.1395, 0.2492], ["B", "1a", 0.7747, 0.1739, 0.1], ["B", "1a", 0.8258, 0.2802, 0.2487], ["B", "1a", 0.8292, 0.6814, 0.5133], ["B", "1a", 0.8297, 0.572, 0.6586], ["B", "1a", 0.8492, 0.3361, 0.0097], ["B", "1a", 0.8794, 0.4021, 0.1004], ["B", "1a", 0.9065, 0.7324, 0.6052], ["B", "1a", 0.9237, 0.1337, 0.6596], ["B", "1a", 0.9731, 0.1071, 0.1636], ["H", "1a", 0.0027, 0.0004, 0.1892], ["H", "1a", 0.0029, 0.7959, 0.1759], ["H", "1a", 0.0091, 0.9373, 0.833], ["H", "1a", 0.0163, 0.2515, 0.4269], ["H", "1a", 0.0622, 0.1117, 0.3423], ["H", "1a", 0.072, 0.9822, 0.5774], ["H", "1a", 0.0766, 0.7725, 0.5849], ["H", "1a", 0.1117, 0.2145, 0.9311], ["H", "1a", 0.1391, 0.5563, 0.3325], ["H", "1a", 0.1691, 0.6169, 0.0751], ["H", "1a", 0.1901, 0.3899, 0.1881], ["H", "1a", 0.2125, 0.4535, 0.9318], ["H", "1a", 0.2443, 0.5842, 0.6836], ["H", "1a", 0.2537, 0.7953, 0.3345], ["H", "1a", 0.2648, 0.3731, 0.6829], ["H", "1a", 0.2851, 0.8925, 0.9241], ["H", "1a", 0.33, 0.1084, 0.8321], ["H", "1a", 0.339, 0.0063, 0.0774], ["H", "1a", 0.3445, 0.4142, 0.4258], ["H", "1a", 0.3477, 0.2045, 0.094], ["H", "1a", 0.3692, 0.8579, 0.589], ["H", "1a", 0.3716, 0.67, 0.8407], ["H", "1a", 0.4341, 0.9806, 0.6759], ["H", "1a", 0.4382, 0.1713, 0.4238], ["H", "1a", 0.5053, 0.2982, 0.1731], ["H", "1a", 0.506, 0.5019, 0.1859], ["H", "1a", 0.5121, 0.7426, 0.4301], ["H", "1a", 0.5178, 0.4336, 0.835], ["H", "1a", 0.568, 0.6116, 0.3389], ["H", "1a", 0.5974, 0.4802, 0.5766], ["H", "1a", 0.6008, 0.253, 0.5728], ["H", "1a", 0.6049, 0.7174, 0.9281], ["H", "1a", 0.6344, 0.0589, 0.333], ["H", "1a", 0.6706, 0.1173, 0.0748], ["H", "1a", 0.6891, 0.8906, 0.1868], ["H", "1a", 0.7067, 0.957, 0.9308], ["H", "1a", 0.7209, 0.877, 0.6893], ["H", "1a", 0.7464, 0.0975, 0.6853], ["H", "1a", 0.7517, 0.2991, 0.3323], ["H", "1a", 0.7928, 0.3936, 0.9223], ["H", "1a", 0.8119, 0.6168, 0.8366], ["H", "1a", 0.8135, 0.9199, 0.4331], ["H", "1a", 0.8442, 0.5074, 0.0751], ["H", "1a", 0.8486, 0.7085, 0.0889], ["H", "1a", 0.8994, 0.1813, 0.8355], ["H", "1a", 0.912, 0.3759, 0.582], ["H", "1a", 0.9454, 0.6823, 0.4271], ["H", "1a", 0.9467, 0.4941, 0.6818]], "relaxed_in": "r²SCAN", "starting_structure": "a guess, made by putting other elements into another crystal's structure, and relaxing or resizing it with learned potentials"}, "ground_state": {"method": "r²SCAN", "program": "dft", "energy_above_hull_meV_per_atom": 0}, "notes_on_the_results": {"notes": ["By their coarse meshes of k-points, the list's energies can be several meV off.", "The runs in the list of orders had another structure, spin state or filling of the orbitals than the ground state, so their energies don't measure the coupling of its spins.", "The crystal's relaxation began in space group P31c with 50 atoms in the primitive cell, and didn't keep that symmetry.", "The magnetic order is undecided, since the lowest states are too close to rank with confidence. One of them has opposed spins and no net moment, and the values are for another.", "This is the lowest state found from six collinear starts. The list's distances and energies, per Np, are from rougher runs with fewer k-points, on the structure to which parallel spins first relaxed. With the two compared states relaxed and with the full k-points, the best other state (spins opposed in half of the pairs at 6.91 Å) lies 0.6 meV per Np higher. The list leaves out further states, from +0.8 up.", "Parallel spins gain 50 meV per Np by a distortion that changes the crystal's symmetry, to which an opposed order led, and the comparison allows for that. Much of that gain may come from another filling of the f orbitals, and not from the atoms' moves."]}}